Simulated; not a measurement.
{"formula": "Cr0.75Mo0.25", "space_group": "Im-3m", "property": "random alloy", "of": {"alloy": "Cr1-xMox", "x": 0.25}, "method": {"name": "r²SCAN on a special quasirandom cell of 60 atoms, at 0 K and without the entropy of mixing", "program": "The DFT code, and icet 4.0 for the arrangement", "known_error": "In our tests on six alloys of two metals, the mixing energy missed the measured or fitted one by 17 meV per atom on average, and by 48 in Cu–Au; but only one of those (Fe–V) had Cr, Fe or Co, and in other tests the formation energies of several compounds of these metals were 100 to 200 meV per atom off."}, "notes": ["The cell's spins were started in the antiferromagnetic order that was found for Cr. No other start was tried, so a lower state may exist, and a real alloy's spins may be disordered. The mixing energy is taken from each end member's own lowest state, which for Mo has no moments.", "In our tests on metals, r²SCAN made strong magnets' moments 14% too large on average, and gave moments to many that have no magnetic order, which can also shift a mixing energy.", "The distances are means over each shared site's 8 nearest atoms.", "r²SCAN puts the magnetic metals Cr, Fe and Co too low in energy beside many of their compounds, so one that has been made can seem unstable, most of all where that element is among its competing phases. In our tests, the formation energies of CoSb, Co₂P, Zr₂Co, HfCo₂, FeGe, FeSi and Cr₃Si lay about 0.1 to 0.2 eV per atom above measured ones, but those of Pt's alloys with Cr or Fe (CrPt₃, FePt, FePt₃ and Fe₃Pt) lay about as far below."], "values": {"mixing_energy_meV_per_atom": 91.0, "interaction_parameter_eV_per_shared_site": 0.485, "formation_energy_eV_per_atom": 0.091, "net_spin_moment_μB_per_atom": null, "mean_sizes_of_spin_moments_in_atomic_spheres_μB": {"Cr": 2.36, "Mo": 0.88}, "density_g_per_cm3": 7.66, "volume_Å3_per_atom": 13.66, "volume_above_vegards_law_percent": 0.3, "mean_nearest_neighbour_distances_Å": {"Cr–Cr": 2.6, "Cr–Mo": 2.61, "Mo–Mo": 2.63}}, "structure": {"cell": {"a": 3.012}, "sites": [[{"Cr": 0.75, "Mo": 0.25}, "2a", 0, 0, 0]], "relaxed_in": "r²SCAN", "starting_structure": "one between the relaxed Cr and Mo, both begun in the structure of Cr, which is a measured one from the Crystallography Open Database"}, "ground_state": {"method": "r²SCAN", "program": "dft", "energy_above_hull_meV_per_atom": 91}, "notes_on_the_results": {"notes": ["The mixing energy takes the end members on their usual meshes, and would be 91.2 meV per atom with them on the cell's own k-points. In our tests on small cells of metals, the k-points left errors of up to 4 meV per atom in the mixing energy.", "The cell's net moment of 0.01 μB per atom doesn't count as a value, since it depends on how this one arrangement shares the atoms between the two directions of spin.", "The structure is the supercell's average, in Cr's symmetry, and the atoms lie up to 0.06 Å from its sites. A learned potential took the relaxation's first steps, and DFT finished it.", "The formation energy is relative to antiferromagnetic bcc Cr and bcc Mo.", "Another structure of this formula, one built by analogy with a form of V₃Mo, in space group Fm-3m, is level with the crystal, and has nearly the same volume."]}, "run_times": {"this_property": ["r²SCAN single point, 20 runs: from 1 s (1 atom, 17×17×17 k-mesh, light settings) to 43 s (2 atoms, 2,916 k-points, spin-polarised, light settings) on 4 vCPUs, summing to 3.6 min.", "r²SCAN single point (60 atoms, 140 k-points, spin-polarised): 41 min on 32 vCPUs (AMD EPYC).", "r²SCAN single point (2 atoms, 4,200 k-points, spin-polarised): 57 s on 16 vCPUs (AMD EPYC).", "r²SCAN relaxation, 6 runs: from 4 s (1 atom, 18×18×18 k-mesh, 5 steps) to 32 s (2 atoms, 8,788 k-points, spin-polarised, 5 steps) on 4 vCPUs, summing to 84 s.", "r²SCAN relaxation (60 atoms, 60 k-points, spin-polarised, 6 steps): 81 min on 16 vCPUs (AMD EPYC).", "r²SCAN single point with band energies, 4 runs: from 2 s (1 atom, 14×14×14 k-mesh, bands at 413 k-points) to 16 s (2 atoms, 8,788 k-points, bands at 288 k-points, spin-polarised) on 4 vCPUs, summing to 41 s.", "The learned potential PET-MAD, first guess at the structure, which DFT may not use (1 atom): 16 s on 4 vCPUs (Intel Xeon).", "The learned potential PET-OMat, relaxations of the shaken end members, with the choice of their supercell (60 atoms): 14 s on 4 vCPUs (Intel Xeon).", "icet and the learned potential PET-OMat, search for a special quasirandom structure, and its relaxation to start DFT from (60 atoms): 22 s on 4 vCPUs (Intel Xeon).", "Together these used 44 vCPU-hours.", "Its runs, timed or not, include those on its pure end members."]}}